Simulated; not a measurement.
{"formula": "CaCO3", "space_group": "R-3c", "property": "the elastic constants, and the bulk, shear and Young's moduli", "method": {"name": "small strains, starting from the crystal as relaxed in r²SCAN", "program": "VASP 6.6.1", "run_in": "r²SCAN", "as_run": ["VASP strained the relaxed crystal, in r²SCAN."], "by_quantity": ["bulk modulus: r²SCAN, Hill's mean"], "in_general": "The cell is strained slightly along each independent direction, its atoms are relaxed, and the elastic constants are read from the stresses, in the ground state's own method and magnetic order. The moduli are Hill's means for a dense polycrystal at 0 K. They say how a perfect crystal gives at first, and nothing of when it yields or breaks. Our DFT code, VASP or ABINIT gives the forces and stresses, and our own scripts fit the constants to them. Outside our DFT code they also relax the atoms, and they correct VASP's stress for its cutoff."}, "notes": ["VASP strained the relaxed crystal, in r²SCAN."], "caution": "Some of these results are doubtful; see the notes after them.", "values": {"bulk_modulus_in_GPa": 83, "shear_modulus_in_GPa": 34, "Young's_modulus_in_GPa": 89}, "structure": {"cell": {"a": 4.997, "c": 16.972}, "sites": [["Ca", "6b", 0, 0, 0], ["C", "6a", 0, 0, 0.25], ["O", "18e", 0.2575, 0, 0.25]], "relaxed_in": "r²SCAN", "starting_structure": "a measured one from the Crystallography Open Database"}, "notes_on_the_results": {"notes": ["Elastic constants in GPa (atoms relaxed under strains of about 1%, x along a and y in the plane of a and b): C₁₁ = 161, C₁₂ = 65.6, C₁₃ = 60.6, C₃₃ = 89.7, C₄₄ = 35.9, C₁₄ = 21.5.", "A polycrystal, by Hill's mean: bulk modulus 83.3 GPa, shear modulus 33.7 GPa, Young's modulus 89.1 GPa, Poisson's ratio 0.32. The crystal is so anisotropic that the mean is only a rough guide, since Reuss's and Voigt's bounds put the shear modulus between 28.6 and 38.8 GPa."]}, "run_times": {"this_calculation": ["The learned potential PET-OMat, finite-difference Hessian to precondition DFT's relaxation, 5 runs (10 atoms): 10 to 16 s each on 4 vCPUs, summing to 59 s.", "VASP, r²SCAN relaxation in a fixed cell for the elastic constants, 5 runs (10 atoms, 196 k-points): from 53 s (1 step) to 4.6 min (4 steps) on 16 vCPUs, summing to 12 min.", "Together these used 3.4 vCPU-hours."]}}